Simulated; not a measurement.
{"formula": "Ba2La2ZnW2O12", "space_group": "R-3", "property": "surface energy and band edges", "of": {"face": "(1 0 -1 7)", "termination": "O, with O at 0.31 Å, O at 0.39 Å and O at 0.62 Å beneath it as cut"}, "method": {"name": "r²SCAN on a slab, with HSE06 for the band edges that are marked so", "program": "dft", "known_error": "In our tests on ten faces, ionisation energies were on average 0.4 eV off in HSE06 and 0.8 in r²SCAN, and up to 1.1 and 1.7 too low (MgO), and seven faces' affinities 0.3 and 0.4 eV off on average, and up to 0.9 and 1.2; the surface energy is untested."}, "notes": ["The band edges are the crystal's own, and leave out the face's states in the gap.", "The cut parts a slightly buckled plane of atoms, and a face that ends in the whole plane can have very different values.", "The cut breaks 14.3 Ba–O (2.67 to 3.19 Å), 7.2 La–O (2.66 to 2.72 Å), 2.4 W–O (2.01 Å) and 2.4 Zn–O (2.11 Å) bonds per nm², for the two new faces together.", "The slab is bare and stoichiometric. A learned potential (PET-OMat) chose its cut and starting positions, from which r²SCAN relaxed it, with its middle held. A reconstruction may have been missed.", "The values leave out spin–orbit coupling.", "The remaining notes are on the crystal's structure and ground state.", "In a wide-gap oxide of Ti, V, Nb, Ta, Mo or W, the gap in r²SCAN is typically 0 to 15% below the measured edge of absorption, by our tests."], "caution": "Some of these results are doubtful; see the notes after them.", "structure": {"cell": {"a": 5.698, "c": 27.456}, "sites": [["Ba", "6c", 0, 0, 0.1338], ["La", "6c", 0, 0, 0.293], ["Zn", "3a", 0, 0, 0], ["W", "6c", 0, 0, 0.4185], ["O", "18f", 0.0084, 0.4662, 0.1175], ["O", "18f", 0.0283, 0.4476, 0.2949]], "relaxed_in": "r²SCAN", "starting_structure": "a calculated one from the Open Quantum Materials Database", "slab": {"atoms": 114, "thickness_A": 18.4, "surface_cell": {"a": 5.7, "b": 14.98, "gamma": 101.0}}}, "values": {"surface_energy_J_per_m2": 0.82, "ionisation_energy_eV": 6.6, "electron_affinity_eV": 2.95, "ionisation_energy_hse06_eV": 7.39, "electron_affinity_hse06_eV": 2.63, "gap_at_face_eV": 3.22, "filled_surface_states_above_valence_top_eV": 0.44, "tensile_surface_stress_averaged_over_directions_N_per_m": 0.6, "outer_atoms_move_out_from_slab_middle_A": {"O": 0.15}}, "ground_state": {"method": "r²SCAN", "program": "dft", "energy_above_hull_meV_per_atom": 4, "magnetic_order": "none"}, "notes_on_the_results": {"notes": ["Relaxing moves O atoms by up to 1.2 Å, so the values are of a face that has rearranged, and may no longer end as it was cut."]}, "run_times": {"this_property": ["The learned potential PET-OMat, first guess at the structure, which DFT may not use (19 atoms): 8 s on 4 vCPUs (Intel Xeon).", "The learned potential PET-OMat, screening and relaxations of candidate slabs, 4 runs: from 3.9 min (at most 128 atoms, 1 face) to 24 min (at most 128 atoms, 13 faces) on 16 vCPUs (AMD EPYC), summing to 48 min.", "r²SCAN relaxation in a fixed cell, 6 runs (cell with vacuum): from 13 s (38 atoms, 9 k-points, 5 steps) to 98 s (114 atoms, 6 k-points, 9 steps) on 16 vCPUs (AMD EPYC), summing to 4.5 min.", "r²SCAN single point, 5 runs: from 17 s (38 atoms, 9 k-points, cell with vacuum) to 22 s (38 atoms, 16 k-points, cell with vacuum) on 4 vCPUs (AMD EPYC), summing to 94 s.", "r²SCAN single point, 7 runs (cell with vacuum): from 15 s (76 atoms, 3 k-points) to 71 s (114 atoms, 8 k-points) on 16 vCPUs (AMD EPYC), summing to 4.0 min.", "r²SCAN single point with band energies, 3 runs (cell with vacuum): from 24 s (57 atoms, 16 k-points, bands at 14 k-points) to 2.7 min (114 atoms, 8 k-points, bands at 22 k-points) on 16 vCPUs (AMD EPYC), summing to 4.6 min.", "r²SCAN single point with band energies, 2 runs (19 atoms, bands at 1 k-point): 6 s (25 k-points) and 7 s (32 k-points) on 4 vCPUs (AMD EPYC).", "HSE06 single point with band energies (19 atoms, 25 k-points, bands at 4 k-points): 20 s on 16 vCPUs (AMD EPYC).", "HSE06 single point, 2 runs (cell with vacuum): 5.1 min (38 atoms, 9 k-points) and 71 min (57 atoms, 6 k-points) on 16 vCPUs (AMD EPYC).", "HSE06 single point (76 atoms, 3 k-points, cell with vacuum): 28 min on 32 vCPUs (AMD EPYC).", "Together these used 51 vCPU-hours.", "These runs were for 3 cuts of its faces together."]}}